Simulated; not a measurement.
{"formula": "HfS2", "space_group": "Fd-3m", "property": "band gap", "method": {"name": "HSE06, without phonons or spin–orbit coupling, but for the values that name the coupling", "program": "dft", "known_error": "In our tests on 150 semiconductors to which it gave 1 to 4 eV, HSE06 missed the measured gap by 0.3 eV on average, and was up to about 1 eV too narrow in ionic ones."}, "notes": ["The change that spin–orbit coupling makes to the gap is from HSE06 made self-consistent with it.", "In our tests on 16 gaps under 4 eV, HSE06 with the coupling was 0.2 eV narrower than measured on average, and it can be 1 eV narrower in an ionic crystal."], "values": {"band_gap_eV": 1.43, "gap_type": "direct", "valence_top_at": "Γ", "conduction_bottom_at": "Γ", "least_direct_gap_eV": 1.43, "band_gap_with_spin_orbit_eV": 1.37, "least_direct_gap_with_spin_orbit_eV": 1.37}, "measured": ["Measured on HfS2 (P-3m1): band gap 1.96 eV (indirect).", "Measured on HfS2 (C6): band gap 1.96 eV (indirect).", "Measured on HfS2 (1T octahedral layered, P-3m1): band gap 1.96 eV."], "structure": {"origin_choice": 2, "cell": {"a": 10.359}, "sites": [["Hf", "16c", 0, 0, 0], ["S", "32e", 0.246, 0.246, 0.246]], "relaxed_in": "r²SCAN", "starting_structure": "a calculated one from the Alexandria database"}, "ground_state": {"method": "r²SCAN", "program": "dft", "energy_above_hull_meV_per_atom": 9, "band_gap_eV": 0.95, "band_gap_with_spin_orbit_eV": 0.9, "magnetic_order": "none"}, "notes_on_the_results": {"notes": ["The remaining notes are on the crystal's structure and ground state.", "The crystal lies 9 meV per atom above another structure of this formula, one from the Materials Project in space group P-3m1."]}, "run_times": {"this_property": ["HSE06 single point, 2 runs (12 atoms): 7 s (16 k-points) and 16 s (4×4×4 k-mesh) on 16 vCPUs (AMD EPYC).", "HSE06+SOC single point (12 atoms, 16 k-points): 50 s on 16 vCPUs (AMD EPYC).", "Together these used 19 vCPU-minutes."]}}